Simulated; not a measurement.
{"formula": "YCrF6", "space_group": "C2/m", "property": "magnetocrystalline anisotropy and orbital moments", "method": {"name": "r²SCAN with spin–orbit coupling, in the projected form, by second variation", "program": "dft", "known_error": "On insulators with first-row d³ or high-spin d⁵ ions in our tests, it missed the measured anisotropy by up to 0.35 meV per magnetic atom. On eight of those in the DFT code, second variation missed by up to 0.13 meV, which was half of that crystal's measured value, and gave the wrong sign for one with a tiny anisotropy. r²SCAN has no unique form for spins that can tilt. On 60 random magnets with small cells, in the DFT code but with older PAW data and coarser k-meshes, the spin–orbit part in its multicollinear form, which we trust less, differed from the projected form's by a median of 21%, and had the other sign for 6. In the projected form, second variation came within 10% of self-consistent runs for 56 of the 58 of those that had both."}, "notes": ["These values belong to the calculated collinear order, which may well not be the real one, and another order would have others.", "The anisotropy is for 0 K, and includes the dipolar energy. We haven't tested the orbital moments against measurements.", "The remaining notes are on the crystal's structure and ground state.", "In our tests on five chlorides and bromides, the gap in r²SCAN with a U was up to 1.5 eV too narrow. We have tested no fluoride, whose gap may be several eV too narrow.", "r²SCAN+U+rVV10 can choose the wrong magnetic order, or give one to a crystal that really has none."], "caution": "Some of these results are doubtful; see the notes after them.", "structure": {"cell": {"a": 5.296, "b": 7.788, "c": 5.03, "beta": 101.4}, "sites": [["Y", "2a", 0, 0, 0], ["Cr", "2d", 0, 0.5, 0.5], ["F", "4i", 0.2262, 0, 0.6901], ["F", "8j", 0.1884, 0.3395, 0.755]], "relaxed_in": "r²SCAN+U+rVV10 (U = 1 eV on Cr)", "starting_structure": "a calculated one from the Alexandria database"}, "values": {"anisotropy_constant_MJ_per_m3": 0.072, "anisotropy_energy_meV_per_magnetic_atom": 0.045, "easy_axis": "b", "hard_axis": "[0.72 0 1]", "direction_is_clear_of_the_known_error": false, "spin_magnetisation_T": 0.34, "orbital_moments_μB": {"spins along b": {"Cr": -0.026}, "spins along [1 0 −0.70]": {"Cr": -0.025}}}, "ground_state": {"method": "r²SCAN+U+rVV10", "program": "dft", "energy_above_hull_meV_per_atom": 117, "magnetic_order": "ferromagnetic", "kind_of_order_is_decided_in_this_method": false}, "notes_on_the_results": {"notes": ["Spin–orbit coupling is added to the collinear state by second variation. In r²SCAN the spin moments within atomic spheres are Cr 2.37 μB. This calculation leaves out the U, so its moments and gap differ from the ground state's. Without spin–orbit coupling, and on a rough k-mesh, the gap is about 3.6 eV.", "The easiest direction comes out as b. Spins along [1 0 −0.70] cost 0.045 meV per magnetic atom more, and along [0.72 0 1], the hardest, 0.084. The barrier between the first two is K = 0.072 MJ/m³. K is less than semilocal functionals usually miss by in an insulator, so which direction is easier isn't settled.", "In meV per magnetic atom, the energy along [1 0 −0.70] less that along b is made of +0.046 from spin–orbit coupling in second variation and +0.000 from the dipolar fields between the atoms (without a sample's shape). Half the change in each element's spin–orbit energy is Y +0.002, Cr +0.042, F +0.002. That splits what two elements cause together equally between them, and would add up to the first part if second order were exact.", "Orbital moments are means over a site's atoms, projected on orthogonalised (Löwdin) atomic orbitals, in second variation, and positive where parallel to the atom's spin.", "The anisotropy field 2|K|/M would be 0.52 T and the hardness 0.87, but no field, magnetic hardness or energy product is given as a value, since K's sign isn't settled.", "The dipolar part is summed over the spin density of the run without spin–orbit coupling. It leaves out each atom's field on itself, taking an atom to be all the points that lie nearest to it. With touching spheres as the atoms, it would be +0.005 meV per magnetic atom, in place of +0.000.", "In its projected form, r²SCAN sees the spin density only along the direction that is being tested, so a tilt of the spins away from that direction has no exchange field.", "The finest k-mesh has 1,000 points, with a smearing of 0.05 eV. The directions are compared by their free energies at that smearing. The PAW data and the cutoff, of 627 eV, are the defaults of the DFT code.", "The remaining notes are on the crystal's structure and ground state.", "Another structure of this formula, one from OQMD in space group Fm-3m, lies 33 meV per atom below the crystal.", "The magnetic order is undecided, since the lowest states are too close to rank with confidence.", "The gap depends on the order: in r²SCAN+U+rVV10 and on the same k-points, another state, with opposed spins and no net moment, has a gap that is 0.19 eV wider."]}, "run_times": {"this_property": ["r²SCAN single point (8 atoms, 5×5×5 k-mesh, spin-polarised): 15 s on 4 vCPUs (Intel Xeon).", "NumPy and SciPy, dipolar sum over the spin density: 6 s on 4 vCPUs (Intel Xeon).", "r²SCAN single point with force-theorem magnetic anisotropy, continued from the converged state (8 atoms, 5×5×5 k-mesh, 10×10×10 k-mesh for the non-self-consistent bands, spin-polarised): 1.7 min on 4 vCPUs (Intel Xeon).", "Together these used 8.1 vCPU-minutes."]}}